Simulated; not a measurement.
{"formula": "TlScSe2", "space_group": "P6_3/mmc", "property": "refractive index and optical absorption", "method": {"name": "r²SCAN+rVV10 by independent particles, moved to HSE06's gap, without excitons, local fields, phonons or spin–orbit coupling", "program": "dft", "known_error": "In our tests on 54 crystals with direct gaps over 1.2 eV, it missed the refractive index measured below the gap by 3% on average, while Abbe numbers were about a quarter too high, and absorption near the edge was often only half the measured."}, "notes": ["If p, d or f levels of Tl form a band edge, spin–orbit coupling mixes them, which can brighten a weak or forbidden transition, though not one that parity forbids, and can shrink the spread between polarisations.", "The onsets share the error of HSE06's gap. In our tests on 56 compounds of Tl, Pb or Bi, HSE06 without spin–orbit coupling missed the measured gap by 0.5 eV on average, and was usually too wide.", "The remaining notes are on the crystal's structure and ground state.", "Without spin–orbit coupling, a narrow gap in r²SCAN+rVV10 of a compound of Sb, Te, Hg or Tl can be too wide as well as too narrow.", "With spin–orbit coupling a gap in r²SCAN+rVV10 is usually too narrow, so it needn't be nearer the real one than the gap without."], "caution": "Some of these results are doubtful; see the notes after them.", "values": {"refractive_index_at_long_wavelengths": 2.89, "electronic_permittivity": 8.36, "refractive_index_at_589_nm": 3.22, "refractive_index_at_589_nm_by_polarisation": {"across c": 3.16, "along c": 3.32}, "birefringence_at_long_wavelengths": 0.131, "birefringence_at_589_nm": 0.156, "abbe_number": null, "onset_of_direct_absorption_at_1_per_μm_eV": 2.61, "onset_above_band_gap_eV": 1.5, "onset_of_direct_absorption_at_10_per_μm_eV": 3.04, "direct_absorption_at_589_nm_per_μm": 0.021, "efficiency_of_an_ideal_solar_cell_0.5_μm_thick_by_direct_absorption_percent": 3.9}, "structure": {"cell": {"a": 3.918, "c": 15.387}, "sites": [["Tl", "2c", "1/3", "2/3", 0.25], ["Sc", "2a", 0, 0, 0], ["Se", "4f", "1/3", "2/3", 0.598]], "relaxed_in": "r²SCAN+rVV10", "starting_structure": "a calculated one from the Alexandria database"}, "ground_state": {"method": "r²SCAN+rVV10", "program": "dft", "energy_above_hull_meV_per_atom": 0, "magnetic_order": "none"}, "notes_on_the_results": {"notes": ["Every transition is moved up by 0.59 eV, which makes the least direct gap 2.06 eV, as in HSE06. The band gap in HSE06 is 1.10 eV, and without phonons nothing is absorbed between the two.", "The transition across r²SCAN+rVV10's least direct gap, at Γ, is weak: its Kane energy 2|p|²/m is 0.03 eV, as a mean over polarisations (0.05 across c and 0.00 along c). That is summed over the 4 transitions within about 0.03 eV of the lowest. The first transition at that point whose mean Kane energy is 1 eV or more lies 0.97 eV higher.", "Direct absorption that is under 1 per μm, but can still matter in a thick piece, begins at the least direct gap of 2.06 eV.", "Some polarisation reaches 1 per μm at 2.51 eV, and at 2.92 eV all of them do, a spread of 0.41 eV. By axis, it is first reached at 2.92 eV across c and 2.51 eV along c.", "Up to 9 eV, the mean ε₂, smoothed by 0.1 eV, has a peak of 16 at 4.5 eV.", "Light of 589 nm lies above the direct gap, so the index there is the real part of a complex one, which we haven't tested and which can change fast with the wavelength. The mean index rises by 0.3462 from 656 to 486 nm, for an Abbe number of 6.4, which doesn't count, since the crystal absorbs at or near those wavelengths.", "Sunlight (AM1.5G) offers 44.1 mA/cm² above the band gap of 1.10 eV, of which a film 500 nm thick on a mirror, with no reflection at its front, absorbs 5.6 by direct transitions. With only the radiative loss of a perfect absorber with that gap, a film's efficiency would be 3.9%. With so indirect a gap a real film also absorbs with a phonon's help, as silicon does, and could be far more efficient.", "Spin–orbit coupling, which is left out, narrows the least direct gap by 0.07 eV, and may move the onsets by as much."]}, "run_times": {"this_property": ["HSE06 single point with band energies, 2 runs (8 atoms, 98 k-points): 9 s (bands at 1 k-point) and 45 s (bands at 4 k-points) on 16 vCPUs.", "r²SCAN+rVV10 single point with independent-particle optics (8 atoms, 243 k-points, 104 bands, k·p interpolation between the k-points): 62 s on 4 vCPUs (Intel Xeon).", "r²SCAN+rVV10 single point with independent-particle optics (8 atoms, 243 k-points, 1 k-point for the optics, 23 empty bands): 27 s on 4 vCPUs (Intel Xeon).", "Together these used 20 vCPU-minutes."]}}